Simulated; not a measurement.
{"formula": "Tl3YSb2Se6", "space_group": "C2/m", "property": "Bader charges", "method": {"name": "r²SCAN+rVV10, with Bader's analysis of the density", "program": "our DFT code", "known_error": "In our tests on over 100 crystals, our DFT code's and VASP's mean charges of an element differed by 0.01 e in the median, and by about 0.3 e at most, in perchlorates, where our DFT code's match a calculation with all the electrons."}, "notes": ["A Bader charge is not an oxidation state: in a salt it's usually smaller, and in an alloy it also counts how the atoms share the space.", "Our own script averages the atoms' charges, and gives any maximum of the density on a bond between two like atoms of a non-metal or metalloid to those atoms.", "The values leave out spin–orbit coupling.", "The remaining notes are on the crystal's structure and ground state.", "Without spin–orbit coupling, a narrow gap in r²SCAN+rVV10 of a compound of Sb, Te, Hg or Tl can be too wide as well as too narrow.", "With spin–orbit coupling a gap in r²SCAN+rVV10 is usually too narrow, so it needn't be nearer the real one than the gap without."], "values": {"mean_charges_e": {"Tl": 0.55, "Y": 1.93, "Sb": 1.05, "Se": -0.95}, "mean_basin_volumes_Å3": {"Tl": 30.3, "Y": 15.5, "Sb": 22.2, "Se": 31.7}}, "structure": {"cell": {"a": 7.208, "b": 12.486, "c": 7.943, "beta": 107.59}, "sites": [["Tl", "2a", 0, 0, 0], ["Tl", "4g", 0, 0.3348, 0], ["Y", "2d", 0, 0.5, 0.5], ["Sb", "4h", 0, 0.1666, 0.5], ["Se", "4i", 0.2366, 0, 0.7079], ["Se", "8j", 0.2363, 0.3338, 0.7101]], "relaxed_in": "r²SCAN+rVV10", "starting_structure": "a calculated one from the Alexandria database"}, "ground_state": {"method": "r²SCAN+rVV10", "program": "our DFT code", "energy_above_hull_meV_per_atom": 5, "magnetic_order": "none"}, "run_times": {"this_property": ["Our DFT code, r²SCAN+rVV10 single point with Bader charges (12 atoms, 5×5×5 k-mesh): 7 s on 16 vCPUs (AMD EPYC)."]}}